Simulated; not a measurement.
{"formula": "Mn2ZnAs2", "space_group": "C2", "property": "relaxed structure and ground state", "method": {"name": "B3LYP", "program": "dft", "in_general": "The crystal is relaxed with density functional theory in a plane-wave PAW code, using B3LYP, a hybrid functional that was fitted to molecules, with a fifth of exact exchange, with spin. DFT starts from a learned potential's guess (PET-MAD or PET-OMat) where that lies near the starting structure, and from the starting structure too where the guess goes far. A few collinear magnetic orders are tried wherever a moment survives, and the relaxation keeps the starting symmetry unless such an order lowers it. All this is at 0 K, for perfectly ordered crystals, without zero-point energy, spin–orbit coupling, a Hubbard U or long-range dispersion forces. Here r²SCAN relaxes each crystal first and searches its magnetic orders. B3LYP then relaxes it again on a coarser k-mesh, and its energy is corrected to the usual mesh by the change that r²SCAN shows between the two. In HSE06, where we tested it, that leaves an error of about 2 meV per atom in an insulator, and up to 20 in a metal. Where both functionals give a crystal no moments and a gap of over 0.15 eV, and r²SCAN shows that the coarser mesh displaces its structure, that is corrected in the same way.", "caveats": ["This follows a structure of 1991, with all the Zn in octahedra. The real crystal may have Zn and Mn mixed."]}, "structure": {"cell": {"a": 6.886, "b": 4.586, "c": 6.836, "beta": 100.19}, "sites": [["Mn", "4c", 0.1658, 0, 0.3674], ["Zn", "2a", 0, 0.2759, 0], ["As", "4c", 0.2155, 0.0182, 0.7585]], "relaxed_in": "B3LYP", "starting_structure": "a calculated one from the Materials Project", "before_relaxation": {"space_group": "P-3m1", "cell": {"a": 3.958, "c": 6.418}, "sites": [["Mn", "2d", "1/3", "2/3", 0.3775], ["Zn", "1a", 0, 0, 0], ["As", "2d", "1/3", "2/3", 0.7563]]}}, "values": {"volume_Å3_per_atom": 21.24, "density_g_per_cm3": 5.08, "formation_energy_eV_per_atom": -0.379, "band_gap_eV": 1.49, "least_direct_gap_eV": 1.57, "magnetic_order": "antiferromagnetic", "net_spin_moment_μB_per_formula_unit": 0.0, "largest_atomic_spin_moment_μB": 4.18}, "notes_on_the_results": {"notes": ["Relaxed Mn₂ZnAs₂: space group C2, 5 atoms in the primitive cell, 21.24 Å³ per atom, 5.08 g/cm³", "The crystal began in space group P-3m1 with 5 atoms in the primitive cell, and lost some of that symmetry.", "Neighbours: Mn has 4 As at 2.56 to 2.70 Å, 1 Zn at 2.86 Å and 3 Mn (2 at 3.02 and 1 at 3.16 Å) [MnAs₄ tetrahedron, angles 102 to 121°]. Zn has 4 As (2 at 2.58 and 2 at 2.68 Å) and 2 Mn at 2.86 Å [ZnAs₄, with angles of 98, 104, 128 and 129°]. As has 4 Mn at 2.56 to 2.70 Å and 2 Zn at 2.58 and 2.68 Å.", "Formation energy: −0.379 eV per atom, from antiferromagnetic δ-Mn (space group Im-3m, not its usual form), hcp Zn (space group P6_3/mmc) and grey As (space group R-3m).", "Magnetism: antiferromagnetic, with no net moment. Spins are opposed in all of the Mn–Mn pairs at 3.02 Å and in none at 3.16 Å. The moments within atomic spheres, whose radii are about 0.4 of each atom's shortest bond and so grow with it, are Mn ±4.18 μB. r²SCAN searched the magnetic orders from 19 collinear starts, and its best with opposed spins was then relaxed in B3LYP, as were parallel spins. In B3LYP it lies 150 meV per Mn below them, give or take 10 on these k-meshes. So that difference isn't given as the energy between orders. In r²SCAN itself, the best order with opposed spins lies 350 meV per Mn below parallel spins. The parallel state has little or no gap there.", "r²SCAN had relaxed the crystal to 19.50 Å³ per atom.", "Band gap (B3LYP): 1.49 eV, indirect. The least direct gap is 1.57 eV. That is in the zone of the magnetic cell, which is twice as large as the crystal's primitive cell and folds its bands. On this structure r²SCAN's gap is 0.71 eV, and its least direct gap is 0.82 eV."]}, "run_times": {"this_calculation": ["The learned potential PET-OMat, first guess at the structure, which DFT may not use (5 atoms): 8 s on 4 vCPUs (AMD EPYC).", "r²SCAN single point, 12 runs (spin-polarised): from 11 s (5 atoms, 144 k-points) to 28 s (5 atoms, 384 k-points, light settings) on 4 vCPUs, summing to 3.3 min.", "r²SCAN single point, 25 runs (spin-polarised): from 9 s (10 atoms, 288 k-points, light settings) to 66 s (20 atoms, 256 k-points) on 16 vCPUs, summing to 8.5 min.", "r²SCAN relaxation, 13 runs (spin-polarised): from 4 s (5 atoms, 450 k-points, 2 steps) to 83 s (20 atoms, 105 k-points, 7 steps) on 16 vCPUs, summing to 5.9 min.", "B3LYP single point, 2 runs (10 atoms, spin-polarised): 19 s (36 k-points) and 37 s (32 k-points) on 16 vCPUs.", "B3LYP single point, 3 runs (spin-polarised): from 1.8 min (10 atoms, 32 k-points) to 22 min (20 atoms, 16 k-points) on 16 vCPUs, summing to 32 min.", "B3LYP relaxation (10 atoms, 32 k-points, spin-polarised, 6 steps): 94 s on 16 vCPUs (Intel Xeon).", "B3LYP relaxation, 2 runs (20 atoms, 16 k-points, spin-polarised): 15 min (3 steps) and 1.8 h (22 steps) on 16 vCPUs (AMD EPYC).", "r²SCAN single point with band energies, 3 runs (10 atoms, 200 k-points, spin-polarised): from 11 s (bands at 22 k-points) to 33 s (bands at 166 k-points) on 16 vCPUs, summing to 59 s.", "B3LYP single point with band energies (10 atoms, 36 k-points, bands at 7 k-points, spin-polarised): 53 s on 16 vCPUs (AMD EPYC).", "Together these used 47 vCPU-hours."]}}